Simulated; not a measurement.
{"formula": "LaPdF6", "space_group": "P-1", "property": "Bader charges", "method": {"name": "r²SCAN, with Bader's analysis of the density", "program": "our DFT code", "known_error": "In our tests on over 100 crystals, our DFT code's and VASP's mean charges of an element differed by 0.01 e in the median, and by about 0.3 e at most, in perchlorates, where our DFT code's match a calculation with all the electrons."}, "notes": ["Sites are numbered by element in the order of the structure's list, and are given only where an element's atoms differ by 0.05 e or more.", "A Bader charge is not an oxidation state: in a salt it's usually smaller, and in an alloy it also counts how the atoms share the space.", "Our own script averages the atoms' charges, and gives any maximum of the density on a bond between two like atoms of a non-metal or metalloid to those atoms.", "The remaining notes are on the crystal's structure and ground state.", "r²SCAN can choose the wrong magnetic order, or give one to a crystal that really has none."], "caution": "The crystal's structure or ground state is in some doubt; see the notes after the results.", "structure": {"cell": {"a": 4.288, "b": 4.801, "c": 5.583, "alpha": 80.09, "beta": 73.48, "gamma": 89.87}, "sites": [["La", "1a", 0, 0, 0], ["Pd", "1h", 0.5, 0.5, 0.5], ["F", "2i", 0.1421, 0.6061, 0.772], ["F", "2i", 0.2223, 0.1691, 0.5341], ["F", "2i", 0.4336, 0.7698, 0.1549]], "relaxed_in": "r²SCAN", "starting_structure": "a calculated one from the Alexandria database"}, "values": {"mean_charges_e": {"La": 2.43, "Pd": 1.62, "F": -0.68}, "charges_of_unlike_sites_e": {"F1": -0.66, "F2": -0.63, "F3": -0.74}, "mean_basin_volumes_Å3": {"La": 17.8, "Pd": 12.7, "F": 13.0}}, "ground_state": {"method": "r²SCAN", "program": "our DFT code", "energy_above_hull_meV_per_atom": 75, "magnetic_order": "antiferromagnetic"}, "notes_on_the_results": {"notes": ["The remaining notes are on the crystal's structure and ground state.", "The crystal's relaxation moved far from the starting structure.", "Without a U, the gap in r²SCAN of a compound with moments on an open d shell can be several times too narrow."]}, "run_times": {"this_property": ["Our DFT code, r²SCAN single point with Bader charges (16 atoms, 192 k-points, spin-polarised): 25 s on 16 vCPUs (AMD EPYC)."]}}